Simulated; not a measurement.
{"step": "Si–H → bare Si + H in a nearby bond", "site": "a dangling bond on Si, backed by three Si (a centre of the Pb family)", "place": "0.7 Å into the Si₀.₇₅Ge₀.₂₅ from interface 2, strained Si₀.₇₅Ge₀.₂₅(110) under SiO₂", "stack": "SiO₂ on strained Si₀.₇₅Ge₀.₂₅(110)", "series": ["H that leaves one passivated site, to end in a nearby bond (at H124, a dangling bond on Si, backed by three Si (a centre of the Pb family)) in a stack of SiO₂ on strained Si₀.₇₅Ge₀.₂₅(110), by the charge", "the step X–H → bare X + H in a nearby bond (X is the site's own atom), at the dangling bonds in a stack of SiO₂ on strained Si₀.₇₅Ge₀.₂₅(110)"], "model": "The clean cell has 231 atoms and is 10.9 × 11.5 Å in the plane. It repeats 19 Å of Si₀.₇₅Ge₀.₂₅ and 12 Å of amorphous SiO₂, with no vacuum. In the plane the Si₀.₇₅Ge₀.₂₅ has r²SCAN's lattice constant of Si (a = 5.444 Å). The alloy has its share of Ge in each plane, at random, but its atoms that bond to the film's anions are all Si, and so are those that bear H. Its band edges are those of a 16-atom cell, which in r²SCAN lay within 0.06 eV (about 10% of the gap) of the mean of six random 64-atom ones. The film is one small, fully bonded network of about 2.3 g/cm³, which stands in for the glass. The channel's atoms with one, two and three bonds to O number 10, 1 and 0 at interface 1, and 10, 0 and 0 at interface 2. The cell has the bonds of a model of SiO₂ on Si(110). That is one of 48 networks that were annealed by switching bonds under a model of springs, with six H atoms on chosen sorts of site. The learned potential PET-MAD relaxed the lowest, and r²SCAN chose among eight for a low energy, a clean gap, a small field in the channel and a usual density. The cell was aged until 47 anneals and pushes with PET-MAD proposed nothing that r²SCAN put 0.01 eV lower. r²SCAN then relaxed its atoms and its period. A real interface has many local structures, and this is only one.", "method": "Plane-wave PAW DFT in our DFT code, with waves that fade out about a cutoff of 510 eV and end at 561, the one k-point (¼, ¼, ¼) and 0.01 eV of Gaussian smearing. A model of springs sketched routes for this step, with its possible partners and the sides from which they meet. A learned potential followed those, and proposed 4 routes. The meta-GGA r²SCAN took a single point at each one's top, and relaxed the ends of each, with all atoms free in a fixed lattice. It ran a climbing-image nudged elastic band of five inner images on 3 of them, and the one with about the lowest top is given, with a preference for the named bonds and for low ends. The screened hybrid HSE06 then relaxed that route's ends and band again. The values in the double range-separated hybrid HISS are single points on HSE06's structures. The values in the GGA RPBE are single points on r²SCAN's structures. The periodic images of each stage's fitted dipole are removed by this study's own model of layered dielectrics. Every functional's start, top and end were solved with a search for lower electronic states. This is one step at one site of one model, and another mechanism can be lower. The energies have no vibrations, tunnelling or temperature.", "known_errors": "Against 10 measured activation energies of H₂'s reaction with dangling bonds and of the H's loss, with zero-point terms, HSE06 was 0.35 eV off on average (16% of their size). That missed our marks, but beat predicting no change between like cases. The others' mean misses were: HISS 0.36 eV (17%), r²SCAN 0.39 eV (18%). At the Si and Ge of a channel, its barriers counted from H₂ in the gas were on average 0.33 eV too low (21%), and its energies to free an H atom 0.48 eV too high (18%). Some of the measured barriers count from H₂ dissolved in the oxide, which could move that first error by 0.1 eV (6%) either way. Those are all in Si, SiGe, SiC or SiO₂, and no other material's, passivant's or step's energy was checked. In 162 cases drawn at random, a wider search from another seed found a top over 0.1 eV lower in r²SCAN for 11, by up to 1.05 eV (65% of its barrier). In 124 cases, VASP's r²SCAN barrier on the same structures differed by 0.01 eV on average (0.9%).", "conventions": "The reaction energy is the end's less the start's. Each is this route's own local minimum, with the reactants or the products side by side, and their lowest form can lie well under it. Atoms keep their numbers in the clean stack, but for added ones and the site's own H, which follow those, and z runs across the layers. Each near atom is given in one periodic image, so a bond may cross the cell's edge. An IAO charge is an atom's charge in our DFT code's intrinsic atomic orbitals.", "bonds_in_HSE06": {"broken": ["Si3–Si4", "Si8–H232"], "formed": ["Si3–H232", "Si4–H232"]}, "barrier_eV": {"HSE06": 2.75, "HISS": 3.04, "r²SCAN": 2.64, "RPBE": 2.5}, "reverse_barrier_eV": {"HSE06": 0.71, "HISS": 0.83, "r²SCAN": 0.67, "RPBE": 0.6}, "reaction_energy_eV": {"HSE06": 2.04, "HISS": 2.21, "r²SCAN": 1.97, "RPBE": 1.9}, "agreement_of_the_functionals": {"spread_of_the_barrier": "0.54 eV, or 20% of HSE06's barrier", "all_give_the_reaction_energy_one_sign": true}, "paths": {"HSE06": {"distance_along_it_angstrom": [0.0, 0.54, 1.61, 2.47, 3.01, 3.63, 4.04], "uncorrected_energy_eV": [0.0, 0.12, 1.39, 2.75, 2.32, 2.07, 2.04], "lengths_angstrom": {"Si3–Si4": [2.35, 2.35, 2.4, 2.62, 2.9, 3.12, 3.15], "Si3–H232": [4.11, 3.69, 2.63, 1.94, 1.62, 1.57, 1.57], "Si4–H232": [3.12, 2.9, 2.08, 1.61, 1.62, 1.62, 1.62], "Si8–H232": [1.48, 1.48, 1.51, 1.97, 2.47, 2.87, 3.05]}}, "r²SCAN": {"distance_along_it_angstrom": [0.0, 0.54, 1.22, 1.9, 2.51, 3.29, 4.02], "uncorrected_energy_eV": [0.0, 0.12, 0.71, 1.87, 2.64, 2.09, 1.97], "lengths_angstrom": {"Si3–Si4": [2.35, 2.35, 2.37, 2.42, 2.63, 3.03, 3.15], "Si3–H232": [4.11, 3.69, 3.01, 2.42, 1.92, 1.59, 1.57], "Si4–H232": [3.12, 2.9, 2.42, 1.87, 1.6, 1.62, 1.62], "Si8–H232": [1.48, 1.48, 1.49, 1.56, 2.0, 2.66, 3.04]}}}, "hydrogen's_vibrations_in_r²SCAN": {"moving_atoms_with_all_others_held": ["H232"], "harmonic_modes_per_cm": {"start": [614, 659, 2209], "top": ["832i", 769, 1619], "end": [498, 713, 2069]}, "zero_point_energy_to_add_eV": {"barrier": {"H": -0.068, "D": -0.048}, "reverse_barrier": {"H": -0.055, "D": -0.039}, "reaction_energy": {"H": -0.013, "D": -0.009}}}, "rates": {"about": "Estimates as (kT/h) exp(−barrier/kT), with any zero-point term above, and with no entropy or tunnelling. They are for atoms that already lie as at that end, so the supply of a reactant isn't in them. A barrier under 0.15 eV has none, nor has a path with no top between its ends, or an end that is held or that lies over a dip. The isotope ratio is from the harmonic partition functions of the modes above. An error of 0.1 eV is a factor of 18 at 125 °C, and of 6 at 400 °C.", "forward at 125 °C": {"log10_per_second": {"HSE06": -21.0, "HISS": -24.7, "r²SCAN": -19.6, "RPBE": -17.9}, "spread_in_decades": 6.8, "rate_over_that_with_D_for_every_moving_H": 2.0}, "forward at 400 °C": {"log10_per_second": {"HSE06": -6.9, "HISS": -9.1, "r²SCAN": -6.1, "RPBE": -5.1}, "spread_in_decades": 4.0, "rate_over_that_with_D_for_every_moving_H": 1.7}, "reverse at 125 °C": {"log10_per_second": {"HSE06": 4.6, "HISS": 3.1, "r²SCAN": 5.1, "RPBE": 6.0}, "spread_in_decades": 2.9, "rate_over_that_with_D_for_every_moving_H": 1.9}, "reverse at 400 °C": {"log10_per_second": {"HSE06": 8.2, "HISS": 7.3, "r²SCAN": 8.5, "RPBE": 9.1}, "spread_in_decades": 1.8, "rate_over_that_with_D_for_every_moving_H": 1.6}}, "electrons_in_HSE06": {"gap of Si₀.₇₅Ge₀.₂₅, eV": 0.9, "start": {"iao_charges": {"H232": -0.04, "Si8": 0.01, "Si3": 0.49, "Si4": 0.53}}, "top": {"iao_charges": {"H232": 0.02, "Si8": -0.27, "Si3": 0.55, "Si4": 0.64}, "localised orbitals over the valence edge of Si₀.₇₅Ge₀.₂₅": [{"eV": -0.13, "spin": "both", "filling": 1.0, "largest_shares": {"Si8": 0.3, "Si4": 0.06, "Si13": 0.05, "Ge35": 0.05}}]}, "end": {"iao_charges": {"H232": -0.18, "Si8": -0.28, "Si3": 0.75, "Si4": 0.75}, "localised orbitals over the valence edge of Si₀.₇₅Ge₀.₂₅": [{"eV": -0.18, "spin": "both", "filling": 1.0, "largest_shares": {"Si8": 0.31, "Si4": 0.06, "Si19": 0.05, "Ge35": 0.05}}]}}, "ends_in_HSE06": {"start": [{"atom": "H232", "bonds_angstrom": {"Si8": 1.479}}, {"atom": "Si8", "bonds_angstrom": {"H232": 1.479, "Si4": 2.34, "Si9": 2.349, "Si19": 2.35}, "bond_angles_degrees": [107.4, 107.5, 107.7, 108.6, 109.7, 115.6]}, {"atom": "Si3", "bonds_angstrom": {"O173": 1.656, "Si14": 2.315, "Si4": 2.352, "Si1": 2.359}, "bond_angles_degrees": [103.1, 106.5, 110.0, 111.2, 112.7, 113.5]}, {"atom": "Si4", "bonds_angstrom": {"O216": 1.658, "Si8": 2.34, "Si3": 2.352, "Si13": 2.399}, "bond_angles_degrees": [103.4, 107.1, 109.2, 109.7, 111.4, 116.1]}], "end": [{"atom": "H232", "bonds_angstrom": {"Si3": 1.567, "Si4": 1.621}, "bond_angles_degrees": [162.8]}, {"atom": "Si8", "bonds_angstrom": {"Si4": 2.295, "Si9": 2.354, "Si19": 2.364}, "bond_angles_degrees": [93.9, 98.8, 100.0]}, {"atom": "Si3", "bonds_angstrom": {"H232": 1.567, "O173": 1.616, "Si14": 2.3, "Si1": 2.352}, "bond_angles_degrees": [93.9, 104.3, 106.8, 109.6, 117.9, 120.2]}, {"atom": "Si4", "bonds_angstrom": {"H232": 1.621, "O216": 1.648, "Si8": 2.295, "Si13": 2.384}, "bond_angles_degrees": [91.6, 96.5, 100.9, 112.6, 115.7, 128.2]}]}, "near_atoms_in_HSE06_angstrom": {"start": {"H232": [0.71, -1.9, -0.89], "Si4": [-1.48, 0.07, 0.16], "Si3": [-0.07, 1.95, 0.3], "Si8": [-0.25, -1.92, 0.24], "O173": [1.14, 1.95, -0.82], "O216": [-2.18, 0.22, -1.34], "Si135": [1.96, 0.98, -1.82], "O219": [2.66, -0.18, -0.95], "Si19": [1.02, -1.9, 2.23], "O196": [0.91, 0.41, -2.9], "Si14": [1.07, 1.93, 2.31], "Si152": [-2.3, -0.52, -2.77], "Si13": [-2.97, 0.05, 2.03], "O192": [-1.73, -2.03, -2.6], "O195": [-0.67, 2.54, -3.03], "Si1": [-1.46, 3.84, 0.07], "Si9": [-1.51, -3.9, 0.18], "O221": [-2.29, 3.75, -1.37], "O200": [2.66, -3.65, -0.88], "H125": [2.73, 3.92, -0.75], "O169": [1.01, -3.77, -2.91], "O184": [-2.36, -4.13, -1.22], "Ge24": [2.43, 3.87, 2.34], "Si144": [1.91, -4.66, -1.9], "Si7": [-0.11, -5.77, 0.2]}, "top, those over 0.1 Å from the start": {"H232": [0.0, 0.0, 0.0], "Si4": [-1.58, -0.19, 0.22], "Si8": [-0.04, -1.97, 0.06]}, "end, those over 0.1 Å from the start": {"H232": [-0.74, 0.92, 0.5], "Si4": [-1.62, -0.4, 0.18], "Si3": [0.11, 2.23, 0.34], "Si8": [0.03, -1.98, -0.05], "O216": [-2.21, 0.11, -1.27], "Si19": [0.92, -1.89, 2.14], "Si14": [1.17, 1.97, 2.37], "Si9": [-1.45, -3.79, 0.18]}}, "other_routes_in_r²SCAN": ["Its top lies 0.01 eV over the given one's.", "Its top lies 0.14 eV over the given one's."], "run_times": ["r²SCAN relaxation in our DFT code (231 atoms): 51 s on 16 vCPUs (AMD EPYC).", "r²SCAN single point with a search for lower states in our DFT code, 5 runs (231 atoms): 155 to 217 s each on 16 vCPUs (AMD EPYC, Intel Xeon).", "sketches of the reaction's routes from a model of springs: 4 s on 2 vCPUs (AMD EPYC).", "searches for saddles and their ends with a learned potential, and not DFT (231 atoms): 16 s on one shared H100.", "r²SCAN single point in our DFT code, 4 runs (231 atoms): 49 to 131 s each on 16 vCPUs (AMD EPYC, Intel Xeon).", "r²SCAN relaxation of a reaction's end in our DFT code, 8 runs (231 atoms): 65 to 217 s each on 16 vCPUs (AMD EPYC, Intel Xeon).", "r²SCAN elastic band in our DFT code, 3 runs (231 atoms): 819 to 980 s each on 16 vCPUs (Intel Xeon).", "HSE06 relaxation in our DFT code (231 atoms): 279 s on 16 vCPUs (AMD EPYC).", "HSE06 single point with a search for lower states in our DFT code (231 atoms): 31 s on one H200.", "HSE06 relaxation of a reaction's end in our DFT code, 2 runs (231 atoms): 418 to 550 s each on 16 vCPUs (Intel Xeon, Intel Xeon Platinum 8259CL).", "HSE06 elastic band in our DFT code (231 atoms): 2,349 s on 32 vCPUs (Intel Xeon).", "HSE06 single point with a search for lower states in our DFT code, 4 runs (231 atoms): 33 to 46 s each on one H100.", "HISS single point with a search for lower states in our DFT code, 4 runs (231 atoms): 47 to 64 s each on one H100.", "HISS single point with a search for lower states in our DFT code (231 atoms): 48 s on one H200.", "RPBE single point with a search for lower states in our DFT code, 5 runs (231 atoms): 96 to 285 s each on 16 vCPUs (AMD EPYC, Intel Xeon).", "r²SCAN displacements of hydrogen in our DFT code, 3 runs (231 atoms): 129 to 268 s each on 16 vCPUs (AMD EPYC, Intel Xeon)."]}